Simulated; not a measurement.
{"formula": "C4H3KO4", "space_group": "Pbcm", "property": "electric field gradients and quadrupole couplings", "method": {"name": "r²SCAN+rVV10", "program": "dft", "known_error": "In our tests on 74 crystals, 83 quadrupole couplings of various elements lay typically 10% from the measured ones, and within 25% four times in five, though small ones can be far off."}, "notes": ["The gradients are for atoms at rest. Vzz is the tensor's principal value of largest size. A coupling is the size of eQVzz/h, for the isotope's tabulated quadrupole moment Q (Stone, IAEA, INDC(NDS)-0833, 2021). A site's number counts its element's sites in the structure's order.", "Our tests had no ²H. Where water or a CH₃, NH₃ or NH₄ group turns, a measured coupling is an average, and can be far smaller.", "The remaining notes are on the crystal's structure and ground state.", "The gap in r²SCAN+rVV10 is typically 20 to 30% too narrow, by our tests."], "values": {"sites": {"K": {"Vzz_1e21_V_per_m2": 1.46, "asymmetry": 0.0, "Vzz_axis": "along c", "isotope": "39K", "quadrupole_coupling_size_MHz": 2.13, "highest_NQR_line_MHz": 1.06}, "H1": {"Vzz_1e21_V_per_m2": -0.35, "asymmetry": 0.71, "isotope": "2H", "quadrupole_coupling_size_MHz": 0.024, "highest_NQR_line_MHz": 0.022}, "H2": {"Vzz_1e21_V_per_m2": 2.82, "asymmetry": 0.06, "isotope": "2H", "quadrupole_coupling_size_MHz": 0.195, "highest_NQR_line_MHz": 0.149}, "C1": {"Vzz_1e21_V_per_m2": 3.66, "asymmetry": 0.45}, "C2": {"Vzz_1e21_V_per_m2": 3.16, "asymmetry": 0.5}, "O1": {"Vzz_1e21_V_per_m2": 10.5, "asymmetry": 0.55, "isotope": "17O", "quadrupole_coupling_size_MHz": 6.52, "highest_NQR_line_MHz": 1.86}, "O2": {"Vzz_1e21_V_per_m2": -14.8, "asymmetry": 0.22, "isotope": "17O", "quadrupole_coupling_size_MHz": 9.15, "highest_NQR_line_MHz": 2.72}}}, "structure": {"cell": {"a": 4.429, "b": 7.643, "c": 15.886}, "sites": [["K", "4c", 0.2408, 0.25, 0], ["H", "4d", 0.0002, 0.7077, 0.25], ["H", "8e", 0.4145, 0.5697, 0.6765], ["C", "8e", 0.2177, 0.6027, 0.1474], ["C", "8e", 0.4155, 0.5088, 0.2079], ["O", "8e", 0.0079, 0.7058, 0.1746], ["O", "8e", 0.2643, 0.5802, 0.0711]], "relaxed_in": "r²SCAN+rVV10", "starting_structure": "a measured one from the Crystallography Open Database"}, "ground_state": {"method": "r²SCAN+rVV10", "program": "dft", "energy_above_hull_meV_per_atom": 183, "magnetic_order": "none"}, "notes_on_the_results": {"notes": ["Among the atoms of K, Vzz lies along 2 different directions."]}, "run_times": {"this_property": ["r²SCAN+rVV10 single point with electric field gradients (48 atoms, 80 k-points): 16 s on 16 vCPUs (AMD EPYC)."]}}